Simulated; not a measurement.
{"formula": "Ta4Fe5Zn", "space_group": "P4/mmm", "property": "orbital make-up of the electronic states", "method": {"name": "r²SCAN, with Löwdin's projections of the states", "program": "our DFT code", "known_error": "In our tests on 61 crystals, our DFT code and VASP agreed within 0.05 eV on a centre and 1 point on a share nine times in ten, but another choice of orbitals often changes a share by 10 to 60% of itself, and typically moves a centre by 0.1 eV, or by 0.3 for an early metal's d and 0.7 for a metal's p."}, "notes": ["Our DFT code projects the states on free atoms' orbitals, made orthogonal by Löwdin's method, and our own script averages over energy, so counts and shares are approximate.", "A shell's centre is the mean energy of the middle 80% of its filled states, over all its element's atoms, and its marks are the means around their 10% and 90% points. Its count includes its share of the bonds, so a formally empty shell has one too.", "In our tests against measurement (in arXiv:1505.05245 and arXiv:2007.11150), r²SCAN put the d states of Zn and Cd 1.6 to 3.2 eV too high.", "Energies are from the Fermi level, and states are counted down to −12 eV, or −17 for Ta 5d and Zn 3d. A shell may have gaps between its marks, so its centre is a mean and needn't be a level. Weight in a distant band can pull a mark far out, and the centre too.", "Densities of states are of both spins, and are converged to about 5%, except beside narrow peaks and in dips. Those at the Fermi level are averaged over about 0.1 eV, so beside a steep edge they take in its tail.", "The rest of the states lies in shells that aren't named, such as most elements' outer s, or in no orbital, as between the atoms. Most metals' empty p shells aren't projected on, so their neighbours' counts and shares take in part of that weight.", "These states are calculated without spin–orbit coupling, which would split Ta 5d.", "The remaining notes are on the crystal's structure and ground state.", "r²SCAN puts the magnetic metals Cr, Fe and Co too low in energy beside many of their compounds, so one that has been made can seem unstable, most of all where that element is among its competing phases.", "r²SCAN can give a metal moments that are too large, or that the real one lacks, and can choose the wrong order."], "caution": "The crystal's structure or ground state is in some doubt; see the notes after the results.", "values": {"filled_shells": {"Ta 5d": {"electrons_per_atom": 4.1, "centre_eV": -2.72, "lower_mark_eV": -4.7, "upper_mark_eV": -0.8}, "Fe 3d": {"electrons_per_atom": 6.9, "centre_eV": -2.02, "lower_mark_eV": -3.8, "upper_mark_eV": -0.5}, "Zn 3d": {"electrons_per_atom": 9.9, "centre_eV": -7.3, "lower_mark_eV": -7.5, "upper_mark_eV": -6.8}}, "states_at_the_fermi_level_per_eV_per_atom": 0.51, "mean_states_per_eV_per_atom_in_ranges_from_the_fermi_level": {"−1.5 to 0 eV": 1.09, "−0.3 to 0 eV": 0.84, "0 to 0.3 eV": 0.43, "0 to 1.5 eV": 0.61}, "shares_at_the_fermi_level_percent": {"Fe 3d": 50, "Ta 5d": 33, "the rest": 17}, "states_at_the_fermi_level_per_eV_per_atom_of_its_element": {"Ta 5d": 0.42, "Fe 3d": 0.5, "Zn 3d": 0.013}}, "structure": {"cell": {"a": 3.065, "c": 14.824}, "sites": [["Ta", "2g", 0, 0, 0.1036], ["Ta", "2g", 0, 0, 0.3116], ["Fe", "1c", 0.5, 0.5, 0], ["Fe", "2h", 0.5, 0.5, 0.2066], ["Fe", "2h", 0.5, 0.5, 0.406], ["Zn", "1b", 0, 0, 0.5]], "relaxed_in": "r²SCAN", "starting_structure": "a guess, made by putting other elements into a known structure and scaling its cell"}, "ground_state": {"method": "r²SCAN", "program": "our DFT code", "energy_above_hull_meV_per_atom": 86, "magnetic_order": "antiferromagnetic"}, "notes_on_the_results": {"notes": ["Within 1.5 eV of the Fermi level the density of states, per eV and atom and averaged over about 0.1 eV, is highest (1.61) at the lower end of that range. Within 1.5 eV of the Fermi level it is lowest (0.42) at +0.10 eV.", "The remaining notes are on the crystal's structure and ground state.", "Against the structure on which the magnetic orders were first compared, the lowest one's relaxation strains the crystal by up to 1.1% and shifts atoms by up to 0.12 Å."]}, "run_times": {"this_property": ["Our DFT code, r²SCAN single point with density of states (20 atoms, 432 k-points, 1,323-point k-mesh for the density of states, spin-polarised): 2.5 min on 16 vCPUs (AMD EPYC)."]}}